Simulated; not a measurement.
{"formula": "FeZr4S8", "space_group": "C2/m", "property": "band gap", "method": {"name": "HSE06, without phonons or spin–orbit coupling", "program": "dft", "known_error": "In our tests HSE06 left no gap in two magnets that are measured to have one of about 1 eV or more."}, "notes": ["The calculation keeps the crystal's symmetry, so it could miss a gap that needs orbitals or charges to order, or atoms to pair.", "The remaining notes are on the crystal's structure and ground state.", "Without a U, r²SCAN can turn an insulating sulfide or selenide with moments into a metal, as r²SCAN did GaV₄S₈ in our tests, though most such metals had no gap in HSE06 either.", "r²SCAN can give a metal moments that are too large, or that the real one lacks, and can choose the wrong order.", "r²SCAN puts the magnetic metals Cr, Fe and Co too low in energy beside many of their compounds, so this crystal's energy above the hull may be too high."], "values": {"band_gap_eV": 0.0}, "structure": {"cell": {"a": 11.753, "b": 7.29, "c": 8.593, "beta": 132.88}, "sites": [["Fe", "2a", 0, 0, 0], ["Zr", "4h", 0, 0.2556, 0.5], ["Zr", "4i", 0.258, 0, 0.0036], ["S", "4i", 0.0374, 0, 0.3275], ["S", "4i", 0.4537, 0, 0.6634], ["S", "8j", 0.2041, 0.2437, 0.1663]], "relaxed_in": "r²SCAN", "starting_structure": "a guess, made by putting other elements into another crystal's structure, and relaxing or resizing it with learned potentials"}, "ground_state": {"method": "r²SCAN", "program": "dft", "energy_above_hull_meV_per_atom": 27, "band_gap_eV": 0.0, "magnetic_order": "antiferromagnetic"}, "run_times": {"this_property": ["HSE06 single point with band energies, 2 runs (26 atoms, 24 k-points, bands at 9 k-points, spin-polarised): 1.8 to 1.9 min each on 32 vCPUs (AMD EPYC).", "PBEsol+U single point, 2 runs (26 atoms, 6 k-points, spin-polarised): 15 to 24 s each on 4 vCPUs (AMD EPYC).", "PBEsol+U search for the lowest filling of the orbitals (26 atoms, 6 k-points, spin-polarised, light settings): 1.9 min on 4 vCPUs (AMD EPYC).", "Together these used 2.1 vCPU-hours."]}}